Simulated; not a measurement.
{"formula": "Sc2Pd4GaSi", "space_group": "Amm2", "property": "optical response and colour of a metal", "method": {"name": "r²SCAN", "program": "dft", "known_error": "In our tests on 21 metals, its reflectance near 633 nm missed the measured one by 4 percentage points in the median, but by 19 to 28 in copper, TiN and AuAl₂, and in an earlier test by 38 in VN."}, "notes": ["The spectrum is that of independent particles, without local fields or spin–orbit coupling. The free electrons' damping isn't calculated, but taken as 0.1 eV. The transitions between bands are smeared by 0.1 eV, and their lifetimes, which would smooth peaks and dips, are left out.", "A reflectance is a flat surface's at normal incidence, and the colour is that of its mirror reflection in daylight. They and ε are means over polarisations. The film is free-standing and has that mean ε, and the sunlight is AM1.5G. The sphere is far smaller than the wavelength, and a value for a range is a mean over photon energy.", "The lowest plasmon is taken as the first energy at which ε₁ rises through zero with an ε₂ under 2, or under 5 if that zero is sharp. The strongest peak of energy loss can lie far higher. Over 8 eV ε₁ often grazes zero, so the plasmon can be many eV wide, and another zero could have counted. Its energy hasn't been tested against measurement."], "structure": {"cell": {"a": 7.218, "b": 3.518, "c": 10.186}, "sites": [["Sc", "2a", 0, 0, 0], ["Sc", "2b", 0.5, 0, 0.0825], ["Pd", "4c", 0.2063, 0, 0.6742], ["Pd", "4c", 0.3064, 0, 0.4018], ["Ga", "2a", 0, 0, 0.2794], ["Si", "2b", 0.5, 0, 0.8025]], "relaxed_in": "r²SCAN", "starting_structure": "a calculated one from the Open Quantum Materials Database"}, "values": {"unscreened_plasma_energy_of_free_electrons_eV": 3.52, "least_unscreened_plasma_energy_over_polarisations_eV": 2.6, "polarisation_of_plasmon_and_onset": "along b", "lowest_plasmon_eV": 12.7, "interband_onset_eV": null, "reflectance_percent": {"450 nm": 45, "550 nm": 49, "633 nm": 51, "650 nm": 52}, "permittivity_at_633_nm": {"ε1": -0.3, "ε2": 17}, "interband_ε2": {"0.5 eV": 32, "0.75 eV": 31, "1 eV": 35, "1.25 eV": 30, "1.5 eV": 25, "2 eV": 16, "3 eV": 13, "5 eV": 8.0}, "plasmonic_quality_−ε1/ε2_at_633_nm": 0.02, "colour_CIELAB": {"L*": 75, "a*": 1, "b*": 4, "C*": 4}, "sunlight_absorbed_by_an_opaque_piece_percent": 45, "daylight_through_a_10_nm_film_percent": 29, "width_of_hyperbolic_range_eV": 0.0, "absorption_of_a_small_sphere_in_water_um2_per_um3": {"400 to 700 nm": 17, "700 to 1350 nm": 5.2}, "mean_interband_ε2_from_800_to_2500_nm": 31}, "ground_state": {"method": "r²SCAN", "program": "dft", "energy_above_hull_meV_per_atom": 11, "magnetic_order": "none"}, "notes_on_the_results": {"notes": ["The free electrons' plasma energy is 3.52 eV (2.6 along a, 4.7 along b and 2.9 along c). The plasmon is given for light polarised along b, where the crystal conducts best. That polarisation's ε₁ first rises through zero at 2.07 eV, but with an ε₂ of 13 that is too damped to count as a plasmon. The lowest zero that is sharp, or has little loss, is the plasmon at 12.70 eV.", "For light polarised along b, the ε₂ of the transitions between bands is already over 1 at 0.3 eV, the lowest energy that is looked at, so no onset is given. A clear window, in which it stays under 1 just above the plasmon, is looked for only where the plasmon lies under 5 eV.", "At 633 nm, by axis, ε is −1.9 + 16i along a, −1.1 + 14i along b and 2.1 + 21i along c. Depending on the polarisation, it reflects 53% along a, 49% along b and 52% along c, a contrast of 4 points.", "The absorption of a small sphere of it in water has no strong, clear peak between 0.5 and 5 eV, but rises to 62 μm² per μm³ by 5 eV. The sphere's plasmon needs ε₁ near −3.5 and a small ε₂.", "From 0.42 eV to 2.10 eV, ε₁ is negative for one polarisation and positive for another, and that is the widest of several such stretches. But to count as hyperbolic it has to be larger in size than ε₂ in both, and no such range is 0.05 eV wide. Within that stretch it comes nearest at 0.81 eV, where ε is 7.9 + 43i along a, −21 + 24i along b and 22 + 27i along c."]}, "run_times": {"this_property": ["r²SCAN single point with independent-particle optics (8 atoms, 432 k-points, 216-point k-mesh for the optics, 127 bands, k·p interpolation between the k-points): 93 s on 4 vCPUs (AMD EPYC)."]}}